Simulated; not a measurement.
{"formula": "Tb2Co2I", "space_group": "P6_3/mmc", "property": "optical response and colour of a metal", "method": {"name": "r²SCAN", "program": "our DFT code", "known_error": "In our tests on 21 metals, its reflectance near 633 nm missed the measured one by 4 percentage points in the median, but by 19 to 28 in copper, TiN and AuAl₂, and in an earlier test by 38 in VN."}, "notes": ["The spectrum is that of independent particles, without local fields or spin–orbit coupling. The free electrons' damping isn't calculated, but taken as 0.1 eV. The transitions between bands are smeared by 0.1 eV, and their lifetimes, which would smooth peaks and dips, are left out.", "A reflectance is a flat surface's at normal incidence, and the colour is that of its mirror reflection in daylight. They and ε are means over polarisations. The film is free-standing and has that mean ε, and the sunlight is AM1.5G. The sphere is far smaller than the wavelength, and a value for a range is a mean over photon energy. The dip is the lowest clear local minimum from 390 to 750 nm, and its place is only rough.", "These are the figures of the magnetic order that is given, and can change much with that order. The plasma energy and colour can be far off if the moments are false. The 4f electrons of Tb are held in the core, so every transition from or to them is missing.", "The lowest plasmon is taken as the first energy at which ε₁ rises through zero with an ε₂ under 2, or under 5 if that zero is sharp. The strongest peak of energy loss can lie far higher. Over 8 eV ε₁ often grazes zero, so the plasmon can be many eV wide, and another zero could have counted. Its energy hasn't been tested against measurement.", "The remaining notes are on the crystal's structure and ground state.", "Tb is calculated as trivalent, with its 4f electrons held in the core, so their moment and levels are left out. Its PAW file is pslibrary's, regenerated with an added f projector that was set by agreement with VASP.", "The ground state's values with spin–orbit coupling are our DFT code's without it, plus the changes that VASP finds in r²SCAN, since our DFT code can't add it with our PAW files that hold 4f electrons in the core.", "r²SCAN can give a metal moments that are too large, or that the real one lacks, and can choose the wrong order."], "caution": "The crystal's structure or ground state is in some doubt; see the notes after the results.", "structure": {"cell": {"a": 3.988, "c": 16.987}, "sites": [["Tb", "4e", 0, 0, 0.105], ["Co", "4f", "1/3", "2/3", 0.5041], ["I", "2c", "1/3", "2/3", 0.25]], "relaxed_in": "r²SCAN", "starting_structure": "a calculated one from the Materials Project"}, "values": {"unscreened_plasma_energy_of_free_electrons_eV": 2.48, "least_unscreened_plasma_energy_over_polarisations_eV": 1.16, "polarisation_of_plasmon_and_onset": "across c", "lowest_plasmon_eV": 14.84, "interband_onset_eV": null, "reflectance_percent": {"450 nm": 41, "550 nm": 44, "633 nm": 42, "650 nm": 41}, "permittivity_at_633_nm": {"ε1": 6.8, "ε2": 14}, "dip_in_reflectance": {"wavelength_nm": 660, "reflectance_percent": 41}, "interband_ε2": {"0.5 eV": 36, "0.75 eV": 19, "1 eV": 13, "1.25 eV": 14, "1.5 eV": 14, "2 eV": 14, "3 eV": 10, "5 eV": 7.0}, "colour_CIELAB": {"L*": 72, "a*": -2, "b*": 2, "C*": 3}, "sunlight_absorbed_by_an_opaque_piece_percent": 55, "daylight_through_a_10_nm_film_percent": 33, "width_of_hyperbolic_range_eV": 0.0, "absorption_of_a_small_sphere_in_water_um2_per_um3": {"400 to 700 nm": 17, "700 to 1350 nm": 6.7}, "mean_interband_ε2_from_800_to_2500_nm": 17}, "ground_state": {"method": "r²SCAN", "program": "our DFT code", "energy_above_hull_meV_per_atom": 0, "magnetic_order_without_4f_moments": "ferromagnetic", "kind_of_order_is_decided_in_this_method": false}, "notes_on_the_results": {"notes": ["The free electrons' plasma energy is 2.48 eV (2.9 across c and 1.2 along c). The plasmon is given for light polarised across c, where the crystal conducts best. That polarisation's ε₁ first rises through zero at 1.00 eV, but with an ε₂ of 16 that is too damped to count as a plasmon. The lowest zero that is sharp, or has little loss, is the plasmon at 14.84 eV.", "For light polarised across c, the ε₂ of the transitions between bands is already over 1 at 0.3 eV, the lowest energy that is looked at, so no onset is given. A clear window, in which it stays under 1 just above the plasmon, is looked for only where the plasmon lies under 5 eV.", "At 633 nm, by axis, ε is 6.5 + 16i across c and 7.4 + 9.4i along c. Depending on the polarisation, it reflects 45% across c and 35% along c, a contrast of 10 points.", "Between 0.5 and 5 eV, a small sphere of it in water absorbs with its most prominent peak at 4.64 eV, where its cross-section for each volume is 57 μm² per μm³ and ε is 0.33 + 4.9i for the polarisation that absorbs most. The sphere's plasmon needs ε₁ near −3.5 and a small ε₂.", "From 0.3 eV, the lowest energy that is looked at, to 0.99 eV, ε₁ is negative for one polarisation and positive for another, and that is the widest of several such stretches. But to count as hyperbolic it has to be larger in size than ε₂ in both, and no such range is 0.05 eV wide. Within that stretch it comes nearest at 0.30 eV, where ε is −42 + 79i across c and 18 + 22i along c.", "The remaining notes are on the crystal's structure and ground state.", "The magnetic order is undecided, since the lowest states are too close to rank with confidence."]}, "run_times": {"this_property": ["Our DFT code, r²SCAN single point with independent-particle optics (10 atoms, 441 k-points, 106 empty bands, spin-polarised): 53 min on 4 vCPUs (AMD EPYC)."]}}